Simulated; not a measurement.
{"formula": "In2PuCl6", "space_group": "P2_1/c", "property": "orbital make-up of the electronic states", "method": {"name": "r²SCAN+U (U = 1 eV on Pu), with Löwdin's projections of the states", "program": "dft", "known_error": "We haven't tested it with a U on an f shell, and without a U another choice of orbitals often changes a share by 10 to 60% of itself, and typically moves a centre by 0.1 eV, or by 0.3 for an early metal's d and 0.7 for a metal's p."}, "notes": ["The DFT code projects the states on free atoms' orbitals, made orthogonal by Löwdin's method, and our own script averages over energy, so counts and shares are approximate.", "A shell's centre is the mean energy of the middle 80% of its filled states, over all its element's atoms, and its marks are the means around their 10% and 90% points. Its count includes its share of the bonds, so a formally empty shell has one too.", "Energies are from the valence-band top, and states are counted down to −12 eV, or −17 for In 5s, In 5p, Pu 6d and Cl 3p. A shell may have gaps between its marks, so its centre is a mean and needn't be a level. Weight in a distant band can pull a mark far out, and the centre too.", "The U lowers the filled states of the shell that it acts on and raises the empty ones, so these figures depend on its size.", "In reality the 5f states of Pu are much changed by spin–orbit coupling and by correlation, which are left out, so their figures are only a rough guide.", "The shares of the highest filled and the lowest empty state are means over any states that are degenerate with them. Those within 0.3 eV can differ, since a flatter band nearby can outweigh that state.", "The rest of the states lies in shells that aren't named, such as most elements' outer s, or in no orbital, as between the atoms. Most metals' empty p shells aren't projected on, so their neighbours' counts and shares take in part of that weight.", "The d shell of Pu is wide enough to take in part of the neighbours' states, so its weight in the filled states can be too high.", "These states are calculated without spin–orbit coupling, which would split In 5p.", "The remaining notes are on the crystal's structure and ground state.", "r²SCAN+U can choose the wrong magnetic order, or give one to a crystal that really has none."], "caution": "The crystal's structure or ground state is in some doubt; see the notes after the results.", "values": {"filled_shells": {"In 5s": {"electrons_per_atom": 1.9, "centre_eV": -1.57, "lower_mark_eV": -4.2, "upper_mark_eV": -0.1}, "In 5p": {"electrons_per_atom": 0.7, "centre_eV": null, "lower_mark_eV": null, "upper_mark_eV": -1.3}, "Pu 6d": {"electrons_per_atom": 2.2, "centre_eV": null, "lower_mark_eV": null, "upper_mark_eV": -2.5}, "Pu 5f": {"electrons_per_atom": 4.8, "centre_eV": -2.29, "lower_mark_eV": -3.1, "upper_mark_eV": -1.1}, "Cl 3p": {"electrons_per_atom": 5.3, "centre_eV": -2.39, "lower_mark_eV": -3.6, "upper_mark_eV": -1.3}}, "shares_within_0.3_eV_of_the_valence_band_top_percent": {"In 5s": 56, "Cl 3p": 35, "Pu 5f": 4, "In 5p": 2, "Pu 6d": 1, "the rest": 1}, "shares_within_0.3_eV_of_the_conduction_band_bottom_percent": {"Pu 5f": 84, "Cl 3p": 14, "In 5s": 1, "the rest": 1}, "shares_of_the_highest_filled_state_percent": {"In 5s": 56, "Cl 3p": 33, "Pu 5f": 7, "In 5p": 2, "Pu 6d": 1, "the rest": 1}, "shares_of_the_lowest_empty_state_percent": {"Pu 5f": 90, "Cl 3p": 8, "In 5s": 1, "the rest": 1}, "other_spins_edge_below_the_valence_band_top_eV": 0.02, "other_spins_edge_above_the_conduction_band_bottom_eV": 1.13, "top_and_bottom_have_opposite_spins": false}, "structure": {"cell": {"a": 7.117, "b": 8.475, "c": 11.72, "beta": 122.78}, "sites": [["In", "4e", 0.2896, 0.0937, 0.7549], ["Pu", "2a", 0, 0, 0], ["Cl", "4e", 0.1472, 0.0477, 0.2545], ["Cl", "4e", 0.2436, 0.7455, 0.072], ["Cl", "4e", 0.3498, 0.1532, 0.0369]], "relaxed_in": "r²SCAN+U (U = 1 eV on Pu)", "starting_structure": "a guess, made by putting other elements into a known structure and scaling its cell"}, "ground_state": {"method": "r²SCAN+U", "program": "dft", "energy_above_hull_meV_per_atom": 147, "magnetic_order": "ferromagnetic", "kind_of_order_is_decided_in_this_method": false}, "notes_on_the_results": {"notes": ["Part of In 5p lies far down, among the s bands, which pull its lower mark down to −14.5 eV, and can pull its centre too, which comes out at −4.50 eV, so neither is given as a value.", "Part of Pu 6d lies far down, among the s bands, which pull its lower mark down to −14.7 eV, and can pull its centre too, which comes out at −5.71 eV, so neither is given as a value.", "The remaining notes are on the crystal's structure and ground state.", "The crystal's relaxation moved far from the starting structure.", "The ground state's moments on plutonium are the spins alone, without the orbital moments that spin–orbit coupling brings. The real moments on plutonium, and their order, may be quite different, or they may vanish.", "The magnetic order is undecided, since the lowest states are too close to rank with confidence. The spins lie 7.1 Å or more apart and hardly couple, so they would be paramagnetic at all but the lowest temperatures.", "The electrons with a U may settle in several states, and this is the lowest that a search found in this cell."]}, "run_times": {"this_property": ["r²SCAN+U single point with density of states (18 atoms, 48 k-points, 336-point k-mesh for the density of states, spin-polarised): 2.6 min on 16 vCPUs (Intel Xeon)."]}}